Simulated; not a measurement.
{"formula": "BaNiSn", "space_group": "Pnma", "property": "band gap", "method": {"name": "HSE06, without phonons or spin–orbit coupling", "program": "dft", "known_error": "In our tests HSE06 closed several narrow gaps, of up to 0.3 eV, and an optical one of 0.75 eV. A zero can also be false where the real crystal has a lower symmetry."}, "values": {"band_gap_eV": 0.0, "band_gap_with_spin_orbit_eV": null}, "structure": {"cell": {"a": 6.053, "b": 4.431, "c": 12.689}, "sites": [["Ba", "4c", 0.1234, 0.25, 0.1406], ["Ni", "4c", 0.0864, 0.25, 0.4599], ["Sn", "4c", 0.3696, 0.25, 0.8697]], "relaxed_in": "r²SCAN", "starting_structure": "a guess, made by putting other elements into another crystal's structure, and relaxing or resizing it with learned potentials"}, "ground_state": {"method": "r²SCAN", "program": "dft", "energy_above_hull_meV_per_atom": 79, "band_gap_eV": 0.0, "band_gap_with_spin_orbit_eV": 0.0, "magnetic_order": "none"}, "notes_on_the_results": {"notes": ["HSE06 with spin–orbit coupling wasn't run, since so plain a metal would have no gap with it either."]}, "run_times": {"this_property": ["HSE06 single point with band energies (12 atoms, 64 k-points, bands at 4 k-points): 39 s on 32 vCPUs (Intel Xeon)."]}}